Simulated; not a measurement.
{"formula": "Li2TlSbBr6", "space_group": "R-3", "property": "orbital make-up of the electronic states", "method": {"name": "r²SCAN+rVV10, with Löwdin's projections of the states", "program": "our DFT code", "known_error": "In our tests on 61 crystals, our DFT code and VASP agreed within 0.05 eV on a centre and 1 point on a share nine times in ten, but another choice of orbitals often changes a share by 10 to 60% of itself, and typically moves a centre by 0.1 eV, or by 0.3 for an early metal's d and 0.7 for a metal's p."}, "notes": ["Our DFT code projects the states on free atoms' orbitals, made orthogonal by Löwdin's method, and our own script averages over energy, so counts and shares are approximate.", "A shell's centre is the mean energy of the middle 80% of its filled states, over all its element's atoms, and its marks are the means around their 10% and 90% points. Its count includes its share of the bonds, so a formally empty shell has one too.", "Energies are from the valence-band top, and states are counted down to −17 eV. A shell may have gaps between its marks, so its centre is a mean and needn't be a level. Weight in a distant band can pull a mark far out, and the centre too.", "The shares of the highest filled and the lowest empty state are means over any states that are degenerate with them. Those within 0.3 eV can differ, since a flatter band nearby can outweigh that state.", "The rest of the states lies in shells that aren't named, such as most elements' outer s, or in no orbital, as between the atoms. Most metals' empty p shells aren't projected on, so their neighbours' counts and shares take in part of that weight.", "These states are calculated without spin–orbit coupling, which would split Br 4p, Sb 5p and Tl 6p.", "The remaining notes are on the crystal's structure and ground state.", "Without spin–orbit coupling, the gap in r²SCAN+rVV10 of a halide of Tl or Pb is typically about 10% too narrow.", "With spin–orbit coupling a gap in r²SCAN+rVV10 is usually too narrow, so it needn't be nearer the real one than the gap without."], "values": {"filled_shells": {"Tl 6s": {"electrons_per_atom": 2.0, "centre_eV": -4.13, "lower_mark_eV": -5.3, "upper_mark_eV": -1.2}, "Tl 6p": {"electrons_per_atom": 0.8, "centre_eV": null, "lower_mark_eV": null, "upper_mark_eV": -1.7}, "Sb 5s": {"electrons_per_atom": 2.0, "centre_eV": -7.89, "lower_mark_eV": -11.5, "upper_mark_eV": -0.6}, "Sb 5p": {"electrons_per_atom": 2.1, "centre_eV": null, "lower_mark_eV": null, "upper_mark_eV": -3.3}, "Br 4p": {"electrons_per_atom": 5.5, "centre_eV": -2.42, "lower_mark_eV": -4.2, "upper_mark_eV": -1.3}}, "shares_within_0.3_eV_of_the_valence_band_top_percent": {"Br 4p": 71, "Sb 5s": 17, "Tl 6s": 9, "Tl 6p": 1, "Sb 5p": 1, "the rest": 1}, "shares_within_0.3_eV_of_the_conduction_band_bottom_percent": {"Sb 5p": 47, "Tl 6p": 24, "Br 4p": 19, "the rest": 9}, "shares_of_the_highest_filled_state_percent": {"Br 4p": 71, "Sb 5s": 17, "Tl 6s": 12, "the rest": 1}, "shares_of_the_lowest_empty_state_percent": {"Sb 5p": 45, "Tl 6p": 30, "Br 4p": 16, "the rest": 9}}, "structure": {"cell": {"a": 6.871, "c": 23.375}, "sites": [["Li", "6c", 0, 0, 0.1687], ["Tl", "3a", 0, 0, 0], ["Sb", "3b", 0, 0, 0.5], ["Br", "18f", 0.0056, 0.3421, 0.4332]], "relaxed_in": "r²SCAN+rVV10", "starting_structure": "a calculated one from the Alexandria database"}, "ground_state": {"method": "r²SCAN+rVV10", "program": "our DFT code", "energy_above_hull_meV_per_atom": 35, "magnetic_order": "none"}, "notes_on_the_results": {"notes": ["Part of Tl 6p lies far down, among the s bands, which pull its lower mark down to −14.8 eV, and can pull its centre too, which comes out at −5.07 eV, so neither is given as a value.", "Part of Sb 5p lies far down, among the s bands, which pull its lower mark down to −12.9 eV, and can pull its centre too, which comes out at −4.82 eV, so neither is given as a value."]}, "run_times": {"this_property": ["Our DFT code, r²SCAN+rVV10 single point with density of states (10 atoms, 5×5×5 k-mesh, 10×10×10 k-mesh for the density of states): 12 s on 16 vCPUs (AMD EPYC)."]}}